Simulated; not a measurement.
{"formula": "YbNp(PO4)2", "space_group": "C2", "property": "magnetic ground state among collinear orders", "method": {"name": "r²SCAN", "program": "dft", "known_error": "On compounds of Ce, Yb and the actinides in our tests, it told rightly whether a magnet has a net moment or is an antiferromagnet in 29 of 41, and gave moments to 30 of 43 that have no magnetic order."}, "notes": ["The moments are spins alone, and a site's is that within a sphere whose radius is about 0.4 of its atom's shortest bond.", "The polarisation is averaged over about 0.1 eV.", "r²SCAN binds trivalent Yb too weakly, by about 0.6 eV for each Yb atom beyond its usual error, and divalent YbCl₂ by 0.4, in our tests against measurement. It also puts Yb's filled 4f levels too high, which narrows the gap of a compound of divalent Yb or closes it.", "A partly filled 5f shell has several states in r²SCAN, and a calculation can end in one that is up to 0.1 eV per atom above the lowest, with another gap and another ranking of the magnetic orders.", "The moments on neptunium are the spins alone, without the orbital moment, which opposes the spin and is usually as large or larger. The real moments on neptunium, and their order, may be quite different, or they may vanish.", "r²SCAN can give a metal moments that are too large, or that the real one lacks, and can choose the wrong order."], "caution": "Some of these results are doubtful; see the notes after them.", "values": {"magnetic_order": "ferrimagnetic", "kind_of_order_is_decided_in_this_method": false, "net_moment_μB_per_formula_unit": 3.0, "magnetisation_T": 0.23, "site_moments_μB": {"Yb": -0.67, "Np": 3.28}, "spin_polarisation_at_fermi_level_percent": 100, "whole_band_gap_of_the_insulating_spin_eV": 3.85, "list_of_orders": [{"order": "spins opposed in none of the Np–Np pairs at 4.50 Å, half of the Np–Yb pairs at 3.97 Å and half at 5.89 Å", "energy_meV_per_magnetic_atom": -107}, {"order": "spins opposed in half of the Np–Np pairs at 4.50 Å, all of the Np–Yb pairs at 3.97 Å and half at 5.89 Å", "energy_meV_per_magnetic_atom": -107}, {"order": "spins opposed in half of the Np–Np pairs at 4.50 Å, half of the Np–Yb pairs at 3.97 Å and none at 5.89 Å", "energy_meV_per_magnetic_atom": -107}, {"order": "spins opposed in all of the Np–Np pairs at 4.50 Å, half of the Np–Yb pairs at 3.97 Å and half at 5.89 Å", "energy_meV_per_magnetic_atom": -106}, {"order": "the ground state's order (spins opposed in none of the Np–Np pairs at 4.50 Å, all of the Np–Yb pairs at 3.97 Å and all at 5.89 Å) with another filling of the orbitals", "energy_meV_per_magnetic_atom": -35}, {"order": "the ground state's order (spins opposed in none of the Np–Np pairs at 4.50 Å, all of the Np–Yb pairs at 3.97 Å and all at 5.89 Å)", "energy_meV_per_magnetic_atom": 0}]}, "structure": {"cell": {"a": 7.455, "b": 5.038, "c": 7.943, "beta": 91.7}, "sites": [["Yb", "2a", 0, 0, 0], ["Np", "2b", 0, 0.9835, 0.5], ["P", "4c", 0.1069, 0.435, 0.7566], ["O", "4c", 0.0561, 0.2453, 0.2499], ["O", "4c", 0.0527, 0.7292, 0.7598], ["O", "4c", 0.2143, 0.3549, 0.9149], ["O", "4c", 0.2, 0.3759, 0.5878]], "relaxed_in": "r²SCAN", "starting_structure": "a calculated one from the Alexandria database"}, "ground_state": {"method": "r²SCAN", "program": "dft", "energy_above_hull_meV_per_atom": 26}, "notes_on_the_results": {"notes": ["By their coarse meshes of k-points, the list's energies can be several meV off.", "The crystal lies 26 meV per atom above another structure of this formula, one built by analogy with a form of CaNpP₂O₈, in space group P-1.", "The magnetic order is undecided, since the runs disagree on how the lowest states rank. One of them has opposed spins and no net moment, and the values are for another. Spins are opposed in all of the Np–Yb pairs at 3.97 Å and in none of the Np–Np pairs at 4.50 Å.", "No state is clearly lower than this one, of those found from 12 collinear starts. The list's distances and energies, per Yb or Np atom, are from rougher runs with fewer k-points, on the structure relaxed from parallel spins. With the two compared states relaxed and with the full k-points, the lowest of them lies 9.1 meV per Yb or Np atom below this state, but it repeats an order of the crystal's own cell in a larger one, with another filling of the orbitals, and isn't counted. Some spins of a parallel start turned over by themselves, so there is no relaxed parallel state to compare with. The list leaves out further states, from −106 up.", "The ground state's Fermi level lies less than 0.1 eV above a gap of about 0.3 eV, with 1 electron between them for every 12 atoms, and less than 0.1 eV below a gap of about 1.6 eV, with 1 hole between them for every 12 atoms. It is a half-metal, with its gap in the minority spin. r²SCAN puts the filled 5f levels of neptunium too high and the empty ones too low, which can close a gap, and then makes its magnetic order and spin polarisation unreliable. Such salts are usually insulators, so the real crystal may well have a gap.", "Its bands and formation energy have no values with spin–orbit coupling, since the run with it ended with other moments than the run without, which may or may not be the coupling's doing.", "The sizes of their spin moments in μB with the coupling, and in brackets without it, are: Yb 0.56 (0.64), Np 3.15 (3.25), net 4.12 (3.00) per formula unit."]}}